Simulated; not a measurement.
{"formula": "MoPd12Sn3", "space_group": "P4/mmm", "property": "electric field gradients and quadrupole couplings", "method": {"name": "r²SCAN", "program": "our DFT code", "known_error": "In our tests on 74 crystals, none a known magnet or with a U, 83 quadrupole couplings lay typically 10% from the measured ones, but small ones can be far off, and in four salts with nearly degenerate d orbitals Fe's Mössbauer splittings were mostly 1.6 to 3 times too large."}, "notes": ["The gradients are for atoms at rest. Vzz is the tensor's principal value of largest size. A coupling is the size of eQVzz/h, for the isotope's tabulated quadrupole moment Q (Stone, IAEA, INDC(NDS)-0833, 2021). A site's number counts its element's sites in the structure's order.", "Spin–orbit coupling is left out, which can move the gradients at and beside Sn. In our tests it moved some heavy elements' by next to nothing, and Bi's in Bi₂Se₃ by over half.", "The gradients are those of the magnetic state, whose order, uneven filling of the orbitals or slight distortion can give a site a gradient or an asymmetry that the structure's symmetry forbids. Where it makes a site's atoms differ, the largest is given. An NQR line leaves out the hyperfine field of that order, which would split it.", "The remaining notes are on the crystal's structure and ground state.", "r²SCAN can give a metal moments that are too large, or that the real one lacks, and can choose the wrong order."], "caution": "Some of these results are doubtful; see the notes after them.", "structure": {"cell": {"a": 3.975, "c": 15.951}, "sites": [["Mo", "1a", 0, 0, 0], ["Pd", "1c", 0.5, 0.5, 0], ["Pd", "1d", 0.5, 0.5, 0.5], ["Pd", "2h", 0.5, 0.5, 0.2456], ["Pd", "4i", 0, 0.5, 0.1187], ["Pd", "4i", 0, 0.5, 0.3734], ["Sn", "1b", 0, 0, 0.5], ["Sn", "2g", 0, 0, 0.2498]], "relaxed_in": "r²SCAN", "starting_structure": "a calculated one from the Alexandria database"}, "values": {"sites": {"Mo": {"Vzz_1e21_V_per_m2": -0.91, "asymmetry": 0.0, "Vzz_axis": "along c", "isotope": "95Mo", "quadrupole_coupling_size_MHz": 0.484, "highest_NQR_line_MHz": 0.145}, "Pd1": {"Vzz_1e21_V_per_m2": -6.49, "asymmetry": 0.0, "isotope": "105Pd", "quadrupole_coupling_size_MHz": 104, "highest_NQR_line_MHz": 31.1}, "Pd2": {"Vzz_1e21_V_per_m2": -8.21, "asymmetry": 0.0, "isotope": "105Pd", "quadrupole_coupling_size_MHz": 131, "highest_NQR_line_MHz": 39.3}, "Pd3": {"Vzz_1e21_V_per_m2": -8.3, "asymmetry": 0.0, "isotope": "105Pd", "quadrupole_coupling_size_MHz": 132, "highest_NQR_line_MHz": 39.7}, "Pd4": {"Vzz_1e21_V_per_m2": -8.01, "asymmetry": 0.28, "isotope": "105Pd", "quadrupole_coupling_size_MHz": 128, "highest_NQR_line_MHz": 37.8}, "Pd5": {"Vzz_1e21_V_per_m2": -8.49, "asymmetry": 0.11, "isotope": "105Pd", "quadrupole_coupling_size_MHz": 135, "highest_NQR_line_MHz": 40.5}, "Sn1": {"Vzz_1e21_V_per_m2": null}, "Sn2": {"Vzz_1e21_V_per_m2": 0.58, "asymmetry": 0.0}}}, "ground_state": {"method": "r²SCAN", "program": "our DFT code", "energy_above_hull_meV_per_atom": 30, "magnetic_order": "ferromagnetic", "kind_of_order_is_decided_in_this_method": false}, "notes_on_the_results": {"notes": ["In 10²¹ V/m², Vzz comes out as −0.19 (asymmetry 0.00) at Sn1. That isn't given as a value, since it changes much with the k-points.", "At Mo, a coarser mesh of k-points changes the gradient by 6%.", "By Löwdin's projections, Mo's d orbitals hold 5.04 electrons, and dxy + dx²−y² − (dxz + dyz)/2 − dz² is −0.01, with z along the axis of Vzz. These counts move charge from anions to cations, so they compare only between sites with like neighbours, and to about 0.03 electron. A positive imbalance makes Vzz more positive, but uneven p orbitals, which aren't counted, often outweigh it.", "The gradient at Pd1, Pd2, Pd3, Pd4 and Pd5 is what is left of large parts that cancel. In our repeats of gradients over 0.3 × 10²¹ V/m² that passed our other checks, our DFT code's and VASP's sizes differed by over a quarter at 3 of 36 sites of Pd and 12 of 55 of Pt.", "At Pd1, Pd2, Pd3, Pd4, Pd5 and Sn2, a coarser mesh of k-points may change the gradient by up to a quarter, or by 0.04 × 10²¹ V/m² where it is small.", "The remaining notes are on the crystal's structure and ground state.", "The magnetic order is undecided, since the lowest states are too close to rank with confidence."]}, "run_times": {"this_property": ["Our DFT code, r²SCAN single point with electric field gradients, 2 runs (16 atoms, spin-polarised): 56 s (768 k-points) and 70 s (392 k-points) on 16 vCPUs.", "Our DFT code, r²SCAN single point (16 atoms, 1,152 k-points, spin-polarised): 2.8 min on 16 vCPUs (Intel Xeon).", "Together these used 78 vCPU-minutes."]}}